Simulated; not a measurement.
{"formula": "LaV0.75Co0.25O3", "space_group": "P2_1/c", "property": "random alloy", "of": {"alloy": "LaV1-xCoxO3", "x": 0.25}, "method": {"name": "r²SCAN+U (U = 2.3 eV on Co and 1 eV on V) on a special quasirandom cell of 80 atoms, at 0 K and without the entropy of mixing; the gap is HSE06's without spin–orbit coupling, from that cell's highest filled level to its lowest empty one", "program": "The DFT code, and icet 4.0 for the arrangement", "known_error": "In our tests on 44 magnetic insulators of 3d metals, HSE06 missed the measured gap, mostly an edge of absorption, by 0.7 eV on average, and was usually too wide."}, "notes": ["The gap is that of one small arrangement, whose outermost levels may lie on a few atoms, so it can differ in a larger cell.", "In our tests two codes' mixing energies differed by up to 1.3 meV per atom, which here would be 0.03 eV in the interaction parameter.", "HSE06 can hold up the moments of an open d shell, and open a false gap in a compound that is really a metal, or make a real gap far too wide.", "r²SCAN+U can choose the wrong magnetic order for an end member, or give one to a crystal that really has none.", "The cell holds only 4 Co atoms, so it is a rough stand-in for a random alloy.", "The distances are means over each shared site's 6 nearest atoms.", "Co is spread evenly over 2 kinds of site, though real atoms may prefer one.", "The formation energy is relative to double hcp La, Co's fitted energy, V's fitted energy and O₂'s fitted energy.", "Our list of phases has no other structure of this formula, so none was compared."], "caution": "Some of these results are doubtful; see the notes after them.", "values": {"band_gap_eV": 1.85, "mixing_energy_meV_per_atom": -42.0, "interaction_parameter_eV_per_shared_site": -1.12, "formation_energy_eV_per_atom": -3.127, "net_spin_moment_μB_per_atom": null, "mean_sizes_of_spin_moments_in_atomic_spheres_μB": {"Co": 2.56, "V": 1.24}, "density_g_per_cm3": 6.56, "volume_Å3_per_atom": 12.15, "volume_above_vegards_law_percent": 0.5, "mean_nearest_neighbour_distances_Å": {"V–O": 1.99, "Co–O": 2.08}}, "structure": {"cell": {"a": 5.531, "b": 5.558, "c": 9.657, "beta": 125.07}, "sites": [["La", "4e", 0.2449, 0.0356, 0.7509], [{"V": 0.75, "Co": 0.25}, "2a", 0, 0, 0], [{"V": 0.75, "Co": 0.25}, "2d", 0.5, 0, 0.5], ["O", "4e", 0.1761, 0.2143, 0.4616], ["O", "4e", 0.2429, 0.7129, 0.4583], ["O", "4e", 0.3271, 0.0156, 0.2514]], "relaxed_in": "r²SCAN+U", "starting_structure": "one between the relaxed LaVO3 and LaCoO3, both begun in the structure of LaVO3, which is a measured one from the Crystallography Open Database"}, "ground_state": {"method": "r²SCAN+U", "program": "dft", "energy_above_hull_meV_per_atom": 16}, "notes_on_the_results": {"notes": ["Among measured and predicted phases the hull is of LaVO3 (Pnma), LaVO4 (I4_1/amd), La11V4O26 (P-1) and Co, and lies 58 meV per atom below the end members in this structure, from which the mixing energy is taken.", "The cell's spins were started in the antiferromagnetic order that was found for LaVO3, with its ions' orbitals filled as in the end members. No other start was tried, so a lower state may exist, and a real alloy's spins may be disordered. The mixing energy is taken from each end member's own lowest state, which for LaCoO3 is antiferromagnetic.", "The cell's net moment of 0.03 μB per atom doesn't count as a value, since it depends on how this one arrangement shares the atoms between the two directions of spin.", "The structure is the supercell's average, in LaVO3's symmetry, and the atoms lie up to 0.18 Å from its sites. A learned potential took the relaxation's first steps, and DFT finished it.", "The LaVO₄ on the hull lies 10 meV per atom below a measured form, which is in space group P2_1/c (COD 2300278).", "The lowest calculated mixture of competing phases rests on the fitted energy of Co, with which that metal's compounds are usually off by 0.1 eV for each of its atoms, and seldom by over 0.3. Alloys and other metal-rich compounds of Co are left out in r²SCAN+U, and one of them might lower the mixture."]}, "run_times": {"this_property": ["r²SCAN+U single point, 46 runs (20 atoms): from 9 s (36 k-points, light settings) to 89 s (36 k-points, spin-polarised) on 4 vCPUs, summing to 23 min.", "r²SCAN+U single point, 49 runs (spin-polarised): from 10 s (20 atoms, 120 k-points, light settings) to 22 min (80 atoms, 48 k-points) on 16 vCPUs, summing to 40 min.", "r²SCAN+U search for the lowest filling of the orbitals, 11 runs (20 atoms, spin-polarised, light settings): from 95 s (12 k-points) to 10 min (18 k-points) on 4 vCPUs, summing to 53 min.", "r²SCAN+U relaxation, 4 runs (20 atoms, 36 k-points, spin-polarised): from 51 s (5 steps) to 4.1 min (14 steps) on 4 vCPUs (Intel Xeon), summing to 7.8 min.", "r²SCAN+U relaxation, 2 runs (20 atoms, 150 k-points, spin-polarised, 2 steps): 4 to 8 s each on one H100 GPU.", "r²SCAN+U relaxation, 16 runs: from 12 s (20 atoms, 36 k-points, 8 steps) to 14 min (80 atoms, 12 k-points, spin-polarised, 6 steps) on 16 vCPUs, summing to 25 min.", "r²SCAN+U single point with band energies, 5 runs (spin-polarised): from 27 s (20 atoms, 150 k-points, bands at 61 k-points) to 58 min (80 atoms, 48 k-points, bands at 119 k-points) on 16 vCPUs, summing to 93 min.", "r²SCAN+U single point with band energies, 2 runs (20 atoms, 150 k-points, spin-polarised): 47 s (bands at 30 k-points) and 94 s (bands at 52 k-points) on 4 vCPUs.", "The learned potential PET-OMat, first guess at the structure, which DFT may not use (20 atoms): 11 s on 4 vCPUs (AMD EPYC).", "The learned potential PET-OMat, relaxations of the shaken end members, with the choice of their supercell (80 atoms): 53 s on 4 vCPUs (AMD EPYC).", "icet and the learned potential PET-OMat, search for a special quasirandom structure, and its relaxation to start DFT from (80 atoms): 53 s on 4 vCPUs (AMD EPYC).", "r²SCAN+U relaxation, unconverged, 2 runs (80 atoms, 12 k-points, spin-polarised): 13 min (6 steps) and 30 min (7 steps) on 16 vCPUs (AMD EPYC).", "r²SCAN+U relaxation, with its SCF unconverged, 2 runs (80 atoms, 12 k-points, spin-polarised): 19 min each on 16 vCPUs (AMD EPYC).", "r²SCAN+U relaxation, unconverged, 2 runs (80 atoms, 12 k-points, spin-polarised, 6 steps): 1.8 to 2.0 h each on 32 vCPUs (AMD EPYC).", "HSE06 single point with band energies (80 atoms, 8 k-points, bands at 1 k-point, spin-polarised): 11 min on 32 vCPUs (AMD EPYC).", "Together these used 200 vCPU-hours and 13 s of an H100.", "Its runs, timed or not, include those on its pure end members."]}}